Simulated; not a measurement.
{"formula": "HfZr2N3", "space_group": "P-3m1", "property": "plasma frequency and Fermi velocity", "method": {"name": "r²SCAN", "program": "The DFT code and BoltzTraP2 26.3.1", "known_error": "In our tests on 28 metals, its plasma frequencies missed the measured ones by 13% in the median and were mostly too high, most of all in the magnets Fe and FeSn, at 1.7 and 2.6 times the measured."}, "notes": ["BoltzTraP2 interpolated the bands from 2234 irreducible k-points. The sums over the Fermi surface are at 300 K, without spin–orbit coupling. The plasma frequency is Drude's, unscreened. All electrons are taken to have one mean free path λ, which isn't calculated. Correlations that make electrons heavier are left out."], "structure": {"cell": {"a": 3.227, "c": 7.921}, "sites": [["Hf", "1a", 0, 0, 0], ["Zr", "2d", "1/3", "2/3", 0.3346], ["N", "1b", 0, 0, 0.5], ["N", "2d", "1/3", "2/3", 0.8406]], "relaxed_in": "r²SCAN", "starting_structure": "a calculated one from the Open Quantum Materials Database"}, "values": {"plasma_frequency_eV": 7.94, "rms_fermi_velocity_1e5_m_per_s": 9.52, "resistivity_times_mean_free_path_1e-16_ohm_m2": 7.8, "lowest_plasma_frequency_eV": 7.78, "highest_plasma_frequency_eV": 8.02, "resistivity_times_mean_free_path_along_best_axis_1e-16_ohm_m2": 7.57, "resistivity_times_mean_free_path_along_worst_axis_1e-16_ohm_m2": 8.28}, "ground_state": {"method": "r²SCAN", "program": "dft", "energy_above_hull_meV_per_atom": 40, "magnetic_order": "none"}, "notes_on_the_results": {"notes": ["The plasma frequency is 8.02 eV in the ab plane and 7.78 along c, with a root mean square of 7.94.", "The resistivity times λ is 7.57 × 10⁻¹⁶ Ω m² in the ab plane and 8.28 along c, with a harmonic mean of 7.80."]}, "run_times": {"this_property": ["r²SCAN single point with band energies, 7 runs (6 atoms, 576 k-points): from 5 s (bands at 119 k-points) to 32 s (bands at 303 k-points) on 4 vCPUs, summing to 2.1 min.", "BoltzTraP2, band interpolation and Boltzmann transport, 4 runs (6 atoms, 4 bands): from 9 s (119 irreducible k-points) to 37 s (2,234 irreducible k-points) on 4 vCPUs (AMD EPYC), summing to 69 s.", "Together these used 13 vCPU-minutes."]}}